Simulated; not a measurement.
{"formula": "Cs2NiAs2", "space_group": "Cmcm", "property": "orbital make-up of the electronic states", "method": {"name": "r²SCAN+rVV10, with Löwdin's projections of the states", "program": "our DFT code", "known_error": "In our tests on 61 crystals, our DFT code and VASP agreed within 0.05 eV on a centre and 1 point on a share nine times in ten, but another choice of orbitals often changes a share by 10 to 60% of itself, and typically moves a centre by 0.1 eV, or by 0.3 for an early metal's d and 0.7 for a metal's p."}, "notes": ["Our DFT code projects the states on free atoms' orbitals, made orthogonal by Löwdin's method, and our own script averages over energy, so counts and shares are approximate.", "A shell's centre is the mean energy of the middle 80% of its filled states, over all its element's atoms, and its marks are the means around their 10% and 90% points. Its count includes its share of the bonds, so a formally empty shell has one too.", "Energies are from the valence-band top, and states are counted down to −12 eV, or −17 for Cs 5p, As 4s and As 4p. A shell may have gaps between its marks, so its centre is a mean and needn't be a level. Weight in a distant band can pull a mark far out, and the centre too.", "The shares of the highest filled and the lowest empty state are means over any states that are degenerate with them. Those within 0.3 eV can differ, since a flatter band nearby can outweigh that state.", "The rest of the states lies in shells that aren't named, such as most elements' outer s, or in no orbital, as between the atoms. Most metals' empty p shells aren't projected on, so their neighbours' counts and shares take in part of that weight.", "The empty d shell of Cs isn't projected on, so the other atoms' shares take in part of that weight.", "These states are calculated without spin–orbit coupling, which would split Cs 5p."], "caution": "The crystal's structure or ground state is in some doubt; see the notes after the results.", "values": {"filled_shells": {"Cs 5p": {"electrons_per_atom": 5.9, "centre_eV": -10.04, "lower_mark_eV": -10.7, "upper_mark_eV": -9.5}, "Ni 3d": {"electrons_per_atom": 8.9, "centre_eV": -1.23, "lower_mark_eV": -2.9, "upper_mark_eV": -0.4}, "As 4s": {"electrons_per_atom": 1.7, "centre_eV": -10.72, "lower_mark_eV": -13.0, "upper_mark_eV": -7.3}, "As 4p": {"electrons_per_atom": 4.0, "centre_eV": -2.79, "lower_mark_eV": -5.9, "upper_mark_eV": -0.8}}, "shares_within_0.3_eV_of_the_valence_band_top_percent": {"Ni 3d": 79, "As 4p": 15, "the rest": 6}, "shares_within_0.3_eV_of_the_conduction_band_bottom_percent": {"As 4p": 59, "Ni 3d": 13, "As 4s": 1, "the rest": 27}, "shares_of_the_highest_filled_state_percent": {"Ni 3d": 88, "As 4p": 7, "the rest": 5}, "shares_of_the_lowest_empty_state_percent": {"As 4p": 56, "Ni 3d": 13, "the rest": 30}}, "structure": {"cell": {"a": 7.119, "b": 14.368, "c": 6.095}, "sites": [["Cs", "4c", 0, 0.2089, 0.25], ["Cs", "4c", 0, 0.598, 0.25], ["Ni", "4a", 0, 0, 0], ["As", "8g", 0.1693, 0.909, 0.25]], "relaxed_in": "r²SCAN+rVV10", "starting_structure": "a calculated one from the Materials Project"}, "ground_state": {"method": "r²SCAN+rVV10", "program": "our DFT code", "energy_above_hull_meV_per_atom": 0, "magnetic_order": "none"}, "notes_on_the_results": {"notes": ["The highest energy at which Cs 5p holds most of the states is −9.50 eV, and the next band begins 0.15 eV above that.", "The remaining notes are on the crystal's structure and ground state.", "At its size, the gap in r²SCAN+rVV10 is typically 20 to 40% too narrow, by our tests, and can be under half the real one."]}, "run_times": {"this_property": ["Our DFT code, r²SCAN+rVV10 single point with density of states (10 atoms, 5×5×5 k-mesh, 9×9×9 k-mesh for the density of states): 20 s on 16 vCPUs (AMD EPYC)."]}}